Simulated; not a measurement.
{"formula": "C14H15NO", "space_group": "Pc", "property": "effective masses", "method": {"name": "r²SCAN+rVV10 without spin–orbit coupling or phonons, as the bare bands' conductivity masses, averaged over each edge's carriers at 300 K", "program": "The DFT code and BoltzTraP2 26.3.1"}, "notes": ["A carrier's mass is the harmonic mean over directions.", "The distance to the next band is the least at one k-point, among the states within 0.1 eV of the edge.", "A density-of-states mass gives the effective density of states at 300 K, and can lie under the conductivity mass where a band isn't parabolic.", "Values are capped at 50 mₑ. A heavier mass is only rough, and the interpolation's noise can make it far too light.", "Coordinates of k are in the reciprocal axes of the conventional cell.", "The remaining notes are on the crystal's structure and ground state.", "In a crystal of molecules, the gap in r²SCAN+rVV10 was typically 35 to 45% narrower than by G₀W₀ in our tests."], "caution": "Some of these results are doubtful; see the notes after them.", "structure": {"cell": {"a": 13.452, "b": 5.182, "c": 7.972, "beta": 106.24}, "sites": [["C", "2a", 0, 0.0313, 0], ["C", "2a", 0.0052, 0.4149, 0.173], ["C", "2a", 0.0546, 0.1985, 0.1303], ["C", "2a", 0.339, 0.2698, 0.69], ["C", "2a", 0.3883, 0.4472, 0.8178], ["C", "2a", 0.3958, 0.0651, 0.6505], ["C", "2a", 0.4925, 0.4193, 0.9053], ["C", "2a", 0.4999, 0.0393, 0.739], ["C", "2a", 0.5501, 0.2141, 0.868], ["C", "2a", 0.6633, 0.184, 0.959], ["C", "2a", 0.7326, 0.337, 0.8699], ["C", "2a", 0.8456, 0.2934, 0.9568], ["C", "2a", 0.8967, 0.0789, 0.9151], ["C", "2a", 0.9017, 0.4596, 0.0863], ["H", "2a", 0.0375, 0.1375, 0.4662], ["H", "2a", 0.0471, 0.4526, 0.7737], ["H", "2a", 0.1794, -0.0127, 0.1796], ["H", "2a", 0.2024, 0.4617, 0.6287], ["H", "2a", 0.212, 0.2477, 0.4778], ["H", "2a", 0.3451, 0.3908, 0.3473], ["H", "2a", 0.3587, 0.0758, 0.0519], ["H", "2a", 0.5288, 0.4404, 0.5051], ["H", "2a", 0.5423, 0.1237, 0.2087], ["H", "2a", 0.6805, 0.2476, 0.0951], ["H", "2a", 0.6849, -0.0202, 0.9617], ["H", "2a", 0.7131, 0.2793, 0.7323], ["H", "2a", 0.7139, 0.4575, 0.3725], ["H", "2a", 0.856, 0.0543, 0.3136], ["H", "2a", 0.8646, 0.3702, 0.62], ["O", "2a", 0.1562, 0.1566, 0.2176], ["N", "2a", 0.2314, 0.2872, 0.6083]], "relaxed_in": "r²SCAN+rVV10", "starting_structure": "a measured one from the Crystallography Open Database"}, "values": {"electron_mass_mₑ": 1.8, "electron_masses_by_direction_mₑ": {"along b": 0.79, "along c": 2.5, "normal to the bc plane": "over 50"}, "electron_density_of_states_mass_mₑ": 2.8, "effective_density_of_conduction_states_at_300_K_per_cm3": 1.2e+20, "conduction_bottom_at": "zone-boundary point k = (0.5, 0, 0)", "distance_to_the_next_conduction_band_eV": 0.04, "hole_mass_mₑ": 6.5, "hole_masses_by_direction_mₑ": {"at 15° from the normal to the bc plane": 4.6, "along b": 7.1, "at 15° from c": 9.9}, "hole_density_of_states_mass_mₑ": 4.8, "effective_density_of_valence_states_at_300_K_per_cm3": 2.6e+20, "valence_top_at": "Γ", "distance_to_the_next_valence_band_eV": 0.0}, "ground_state": {"method": "r²SCAN+rVV10", "program": "dft", "energy_above_hull_meV_per_atom": 130, "magnetic_order": "none"}, "notes_on_the_results": {"notes": ["The conduction band comes within 0.02 eV of its bottom at Γ too.", "Electrons, whose edge lies at the zone-boundary point k = (0.5, 0, 0): 0.79 mₑ along b, 2.55 along c and 60 normal to the bc plane, with a harmonic mean of 1.80. Their band comes within 0.02 eV of that edge at Γ, where the gap counts as direct. Their density-of-states mass, with all bands and valleys, is 2.78 mₑ. At the edge's own wavevector, the next band lies 0.09 eV higher. Among the states within 0.1 eV of the edge, that vertical distance falls to about 0.04 eV.", "The remaining notes are on the crystal's structure and ground state.", "Its volume ends 5% smaller than in the measured structure from which it began. The calculation leaves out thermal and zero-point expansion."], "on_the_method": {"known_error": "We have no test on crystals of molecules or on bands as narrow as its holes', whose masses depend strongly on the functional, and whose real carriers often hop as small polarons."}}, "run_times": {"this_property": ["r²SCAN+rVV10 single point with band energies, 6 runs (62 atoms, 18 k-points): from 9 s (bands at 1 k-point) to 3.3 min (bands at 320 k-points) on 16 vCPUs (Intel Xeon), summing to 9.9 min.", "BoltzTraP2, band interpolation and Boltzmann transport (62 atoms, 8 bands, 405 irreducible k-points): 4 s on 4 vCPUs (Intel Xeon).", "Together these used 2.7 vCPU-hours."]}}